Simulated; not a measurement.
{"formula": "Fe2AuO", "space_group": "Ima2", "property": "plasma frequency and Fermi velocity", "method": {"name": "r²SCAN", "program": "The DFT code and BoltzTraP2 26.3.1", "known_error": "In our tests on 28 metals, its plasma frequencies missed the measured ones by 13% in the median and were mostly too high, most of all in the magnets Fe and FeSn, at 1.7 and 2.6 times the measured."}, "notes": ["BoltzTraP2 interpolated the bands from 1569 irreducible k-points. The sums over the Fermi surface are at 300 K, without spin–orbit coupling. The plasma frequency is Drude's, unscreened. All electrons are taken to have one mean free path λ, which isn't calculated. Correlations that make electrons heavier are left out.", "These are the figures of the magnetic order that is given, and can change much with that order.", "The remaining notes are on the crystal's structure and ground state.", "r²SCAN can give a metal moments that are too large, or that the real one lacks, and can choose the wrong order.", "r²SCAN puts the magnetic metals Cr, Fe and Co too low in energy beside many of their compounds, so this crystal's energy above the hull may be too high."], "structure": {"cell": {"a": 5.675, "b": 9.415, "c": 4.007}, "sites": [["Fe", "4a", 0, 0, 0], ["Fe", "4b", 0.25, 0.1363, 0.4274], ["Au", "4b", 0.25, 0.6455, 0.9829], ["O", "4b", 0.25, 0.1463, 0.9282]], "relaxed_in": "r²SCAN", "starting_structure": "a calculated one from the Alexandria database"}, "values": {"plasma_frequency_eV": 1.89, "rms_fermi_velocity_1e5_m_per_s": 2.36, "resistivity_times_mean_free_path_1e-16_ohm_m2": 40.4, "lowest_plasma_frequency_eV": 1.81, "highest_plasma_frequency_eV": 2.01, "resistivity_times_mean_free_path_along_best_axis_1e-16_ohm_m2": 36.9, "resistivity_times_mean_free_path_along_worst_axis_1e-16_ohm_m2": 42.9, "spin_polarisation_of_current_percent": 17}, "ground_state": {"method": "r²SCAN", "program": "dft", "energy_above_hull_meV_per_atom": 236, "magnetic_order": "ferromagnetic", "kind_of_order_is_decided_in_this_method": false}, "notes_on_the_results": {"notes": ["The plasma frequency is 2.01 eV along c, 1.85 along b and 1.81 along a, with a root mean square of 1.89.", "The resistivity times λ is 36.9 × 10⁻¹⁶ Ω m² along a, 41.9 along b and 42.9 along c, with a harmonic mean of 40.4.", "The mean plasma frequency is 1.44 eV for the majority spin and 1.22 eV for the minority spin, which add in squares. In these sums the two spins have 0.05 and 0.28 states per eV and atom, with root-mean-square velocities of 4.45 and 1.66 × 10⁵ m/s. With one relaxation time, the current's spin polarisation is 17%, in favour of the majority spin.", "The remaining notes are on the crystal's structure and ground state.", "The crystal's relaxation began in space group I-42d with 8 atoms in the primitive cell, and didn't keep that symmetry."]}, "run_times": {"this_property": ["r²SCAN single point with band energies, 7 runs (8 atoms, 864 k-points, spin-polarised): from 40 s (bands at 534 k-points) to 1.8 min (bands at 523 k-points) on 16 vCPUs, summing to 8.4 min.", "BoltzTraP2, band interpolation and Boltzmann transport, 3 runs (8 atoms, 8 bands): from 7 s (222 irreducible k-points) to 14 s (1,569 irreducible k-points) on 4 vCPUs (Intel Xeon), summing to 30 s.", "Together these used 2.3 vCPU-hours."]}}